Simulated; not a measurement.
{"formula": "K2CaYbSb2", "space_group": "P-4m2", "property": "electric field gradients and quadrupole couplings", "method": {"name": "r²SCAN+rVV10", "program": "dft", "known_error": "In our tests on 74 crystals, 83 quadrupole couplings of various elements lay typically 10% from the measured ones, and within 25% four times in five, though small ones can be far off."}, "notes": ["The gradients are for atoms at rest. Vzz is the tensor's principal value of largest size. A coupling is the size of eQVzz/h, for the isotope's tabulated quadrupole moment Q (Stone, IAEA, INDC(NDS)-0833, 2021).", "Spin–orbit coupling is left out, which can move the gradients at and beside Yb and Sb. In our tests it moved some heavy elements' by next to nothing, and Bi's in Bi₂Se₃ by over half.", "The remaining notes are on the crystal's structure and ground state.", "r²SCAN binds trivalent Yb too weakly, by about 0.6 eV for each Yb atom beyond its usual error, and divalent YbCl₂ by 0.4, in our tests against measurement.", "r²SCAN puts ytterbium's filled 4f states too high, so the real gap may be much wider than r²SCAN's.", "With spin–orbit coupling a gap in r²SCAN+rVV10 is usually too narrow, so it needn't be nearer the real one than the gap without."], "values": {"sites": {"K": {"Vzz_1e21_V_per_m2": -0.31, "asymmetry": 0.27, "isotope": "39K", "quadrupole_coupling_size_MHz": 0.446, "highest_NQR_line_MHz": 0.226}, "Ca": {"Vzz_1e21_V_per_m2": 1.26, "asymmetry": 0.0, "isotope": "43Ca", "quadrupole_coupling_size_MHz": 1.25, "highest_NQR_line_MHz": 0.267}, "Yb": {"Vzz_1e21_V_per_m2": null}, "Sb": {"Vzz_1e21_V_per_m2": 4.22, "asymmetry": 0.09, "Vzz_axis": "along c", "isotope": "121Sb", "quadrupole_coupling_size_MHz": 55.4, "highest_NQR_line_MHz": 16.6}}}, "structure": {"cell": {"a": 5.25, "c": 8.254}, "sites": [["K", "2g", 0, 0.5, 0.3665], ["Ca", "1a", 0, 0, 0], ["Yb", "1b", 0.5, 0.5, 0], ["Sb", "2g", 0, 0.5, 0.7938]], "relaxed_in": "r²SCAN+rVV10", "starting_structure": "a calculated one from the Open Quantum Materials Database"}, "ground_state": {"method": "r²SCAN+rVV10", "program": "dft", "energy_above_hull_meV_per_atom": 18, "magnetic_order": "none"}, "notes_on_the_results": {"notes": ["In 10²¹ V/m², Vzz comes out as +6.25 (asymmetry 0.00) at Yb. That isn't given as a value, since the f shell may be partly filled, and this calculation can't be relied on for which of its orbitals are filled.", "By Löwdin's projections, Sb's p orbital along the axis of Vzz holds 1.42 electrons, and the two across it 1.45 each on average. These counts move charge from anions to cations, so they compare only between sites with like neighbours, and to about 0.03 electron. In our tests an imbalance of under 0.2 electron followed the gradient poorly.", "The remaining notes are on the crystal's structure and ground state.", "Spin–orbit coupling takes the ground state's density of states at the Fermi level from 0.00 to 6.80 per eV per atom."]}, "run_times": {"this_property": ["r²SCAN+rVV10 single point with electric field gradients (6 atoms, 150 k-points): 37 s on 4 vCPUs (Intel Xeon).", "r²SCAN+rVV10 single point (6 atoms, 150 k-points): 38 s on 4 vCPUs (Intel Xeon).", "Together these used 5.0 vCPU-minutes."]}}